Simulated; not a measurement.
{"formula": "Y2Zr3Ir2", "space_group": "C2/m", "property": "Mössbauer parameters", "of": {"nucleus": "193Ir"}, "method": {"name": "r²SCAN", "program": "dft", "known_error": "These runs use's own PAW data, which differ from the ground state's."}, "notes": ["Spin–orbit coupling is left out, which can move the gradients at and beside Ir. In our tests it moved some heavy elements' by next to nothing, and Bi's in Bi₂Se₃ by over half."], "structure": {"cell": {"a": 11.742, "b": 3.71, "c": 8.268, "beta": 116.37}, "sites": [["Y", "4i", 0.3521, 0, 0.1996], ["Zr", "2a", 0, 0, 0], ["Zr", "4i", 0.1218, 0, 0.4406], ["Ir", "4i", 0.3405, 0, 0.7631]], "relaxed_in": "r²SCAN", "starting_structure": "a calculated one from the Alexandria database"}, "values": {"sites": {"Ir": {"isomer_shift_mm_per_s": 2.76, "quadrupole_splitting_mm_per_s": -4.31, "Vzz_1e21_V_per_m2": -26.0, "asymmetry": 0.68, "Vzz_axis": "at 56° to its shortest bond (to Zr)"}}}, "ground_state": {"method": "r²SCAN", "program": "dft", "energy_above_hull_meV_per_atom": 85, "magnetic_order": "none"}, "notes_on_the_results": {"notes": ["The parameters are for atoms at rest. Velocities are for the γ ray of 73 keV. The splitting has the sign of eQVzz, for the ground level's tabulated quadrupole moment Q of +751 mb (Stone, IAEA, INDC(NDS)-0833, 2021).", "By Löwdin's projections in the DFT code, Ir's d orbitals hold 8.03 electrons, and dxy + dx²−y² − (dxz + dyz)/2 − dz² is +0.02, with z along the axis of Vzz. These counts move charge from anions to cations, so they compare only between sites with like neighbours, and to about 0.03 electron. A positive imbalance makes Vzz more positive, but uneven p orbitals, which aren't counted, often outweigh it.", "The isomer shift is against Ir metal, from the density at the nucleus by a straight line that is fitted to the measured shifts of 7 sites. So few sites make the known error itself unsure, and five of them are complex ions, which we calculated in salts of our own choice."]}, "run_times": {"this_property": ["r²SCAN single point with electric field gradients (7 atoms, 2,700 k-points): 26 s on 16 vCPUs (AMD EPYC).", "r²SCAN single point with electric field gradients on a coarser k-mesh as a check (7 atoms, 1,152 k-points): 2.1 min on 4 vCPUs (Intel Xeon).", "r²SCAN single point (7 atoms, 648 k-points): 11 s on 16 vCPUs (AMD EPYC).", "Together these used 18 vCPU-minutes."]}}